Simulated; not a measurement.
{"title": "A matched pair for the selective deposition of HfO₂: HfCl₄, with Hacac as the inhibitor, on Cu(111) and on AlN", "precursor": "HfCl₄ [hafnium tetrachloride]", "inhibitor": "Hacac [acetylacetone (enol)]", "co-reactant": "H₂O [water]", "series": ["Selective deposition: HfCl₄ [hafnium tetrachloride], after each inhibitor, on two surfaces. The first is bare Cu(111), and the second is AlN(0001), with NH₂ on three in four of the top Al atoms and NH₃ on the rest", "Selective deposition: HfCl₄ [hafnium tetrachloride], after Hacac [acetylacetone (enol)], on two surfaces. The first is bare Cu(111), and the second is each member in turn"], "method": "Plane-wave PAW DFT, on periodic slabs. Learned potentials quenched any glass and proposed the poses and paths, and r²SCAN+rVV10 refined the lowest, so it gives the structures, bond lengths and charges. The other functionals' energies are single points on those structures, with hybrids only where the slab has a gap. A lower pose or path may exist, and only a few sorts of first reaction were searched. On a layer those were up to three sorts at what is left of the surface, and one attack on the inhibitor.", "known_errors": "Such calculations failed our test of whether they predict a measured selectivity. A kinetic rule, which we fixed beforehand, turned their energies into a call of growth on one surface, on the other, or with no selectivity. It was right for 22 of 50 published cases (44%), where always saying “no selectivity” is right for 25. Of the 25 selective cases it got 6 and had 3 backwards, and it called 9 of the other 25 selective. Where all the functionals agreed it was right for 19 of 38. On 24 further cases it got 11, as does that same guess. This tests the slabs, the energies and that rule together, and says nothing of any one energy's accuracy. The simpler comparisons of rates that are given here weren't tested themselves, and neither they nor the methods' agreement should be read as a forecast of whether or where a film grows. Each surface is one small, ideal patch, which is taken to stay as it is. A rate is that of the most reactive site that was found, however scarce, so a face with few such sites can seem as reactive as one with many. Steps, grain boundaries, dirt, later reactions, the precursor's decomposition in the gas and the growth of nuclei are left out, so a ratio of first steps' rates isn't a film's selectivity. This method's transition states missed our check against measurements: r²SCAN+rVV10 put 18 of 19, mostly of small molecules on silicon and metals, lower against the gas than experiments do, and was off by 0.38 eV on average (76% of their mean size, or 3.7 decades in a rate at 250 °C), and rev-vdW-DF2 by 0.30 eV (59%). A second check judged r²SCAN+rVV10's mean errors by pass marks that we fixed beforehand. Its measurements are mostly of small molecules, and its desorptions mostly of weakly bound ones, near 200 K. The 55 free-energy barriers to desorption from metals were 22% off, mostly too high, which passes, but is no better than guessing one value for all (rev-vdW-DF2 was 30% off, mostly too low, and misses). Without Au and Ag r²SCAN+rVV10's error is 32%, which would miss. The 31 on bare oxides and graphite were 18% off, which passes (rev-vdW-DF2 was 29% off, and misses). The 20 prefactors of desorption were 1.5 decades off, mostly too high, which only just passes, but is no better than guessing one value for all. The 16 free-energy barriers to a first reaction on metals were 26% off, mostly too low, which misses (rev-vdW-DF2 was 26% off, mostly too low, and misses). The 14 free-energy barriers to a layer's decomposition on metals were 51% off, mostly too high, which misses, and is no better than guessing one value for all (rev-vdW-DF2 was 50% off, and misses). The worst was four times too high, in a perfect layer that left its fragments no free site, and 3 more layers gave no value. The 10 chances that a precursor reacts at a collision were 4.2 decades off, too high in 8, which misses, and is no better than guessing one value for all (rev-vdW-DF2 was 4.0 decades off, too high in 8, and misses). About half of those references are our estimates from the dose that saturates a face, whereas the calculation is for its best site. The 12 chances that H₂ or CH₄ reacts at a collision with a metal were 1.6 decades off, too high in 12, which passes (rev-vdW-DF2 was 1.0 decades off, too high in 10, and passes). The 43 full layers' densities were 27% off, which misses. On metals the outcome was right for 42 of 43 molecules that react on heating, and 18 of 27 that leave whole, which misses. Another 5 of its slowest cases hadn't ended. No rate was checked for a precursor of Mo, Ru or Hf, on a native oxide, or for any precursor on a layer.", "definitions": "Energies are electronic ones, in eV, with no zero-point term. A binding energy, a top and a reaction energy count from the surface and the molecule apart, and are negative where they lie lower. A reaction's top is its highest saddle, or what stands in for one, and its products may lie higher still. Its barrier is that top above the whole molecule's bound state, as it's given. No barrier was searched between that state and the gas or a path's start, so the desorption barrier is taken as the binding's size. A reaction's values are those of the site where its path was followed, and its product may lie lower at another. A table of the fastest reaction's rates takes each method's own fastest at each temperature. But on a layer each reaction's way in from the gas was followed too, and gives the top where it's the harder step. A layer's loss counts from the intact layer, with any co-reactant apart. It's that of one of the better-held molecules, so a weaker one may go sooner, and the last ones later. A method that has no value for it is given r²SCAN+rVV10's in the fates. Those and the uptakes are a freshly dosed layer's, before any co-reactant. A star marks what is bound to the surface, and ·H a molecule or ligand that has taken up a hydrogen.", "rates": {"about": "Rates are by transition-state theory, from each named method's energies on r²SCAN+rVV10's structures, with a value for each temperature. The spread is the range of the methods' logarithms. rev-vdW-DF2 and optB88-vdW are close kin, so their agreement shows little. Gases are ideal, with their translation, rigid rotation, symmetry number and spin. Calculated vibrations are r²SCAN+rVV10's harmonic ones, of the whole molecule and of the surface's light atoms that it engages. A small imaginary one counts as real, and any under 50 cm⁻¹ is raised to that. Vibrations from the clean face are r²SCAN+rVV10's harmonic ones for the same sort of state without the inhibitor, so they leave out any entropy that crowding takes. Estimated vibrations come from a rule of ours, which turns a gas's rigid motions into soft vibrations and is fitted to calculated ones, so their prefactors are only typical ones. On 919 calculated states, most of them outside that fit, it misses the free energy's thermal part by 12% on average (about 13-fold in a rate at 280 °C), and by far more with bulky ligands, so it's shifted to match a like calculated state where there is one. Every site is taken to cover 0.2 nm², to match the calculated one, to ignore its neighbours and to trap each molecule that strikes it while it's empty. Desorption follows from that by detailed balance. “At once” marks a constant over kT/h, about 10¹³ s⁻¹, where this theory fails and no spread is given. A reaction's rate is how fast an unreacted site is converted for good, if that were its only reaction. A product can fall back until its by-product leaves, or until a further step uses it up, which is assumed to take a second. Only the time that a site spends unreacted is counted, so a rate can exceed that step's. A layer's group that leaves as a molecule counts as lost only once it's in the gas. An H atom that splits off an arriving molecule on a metal is assumed not to return. The rate includes the wait for a molecule, so it can't exceed the collisions, and methods that all reach that limit may still differ on the barrier. Tunnelling, other conformers and a weakly bound molecule's free gliding are left out, so the spread isn't the whole error. These are single steps on an ideal face, and not rates of growth.", "celsius": [150, 250, 350], "pressures_Pa": {"precursor": 10, "inhibitor": 100, "co-reactant": 100}}, "surfaces": {"Cu(111)": {"is": "bare Cu(111)", "work_function_eV": {"r²SCAN+rVV10": 4.93}}, "AlN": {"is": "AlN(0001), with NH₂ on three in four of the top Al atoms and NH₃ on the rest", "note": "The slab is undoped, so the field of the crystal's spontaneous polarisation isn't screened by carriers. Its lowest empty level lies at its back, which narrows its gap and can take an adsorbate's electron.", "slab's_band_edges_from_the_vacuum_eV": {"r²SCAN+rVV10": {"highest_filled": -5.23, "lowest_empty": -2.35}, "HSE06-D3(BJ)": {"highest_filled": -5.87, "lowest_empty": -2.41}}}}, "precursor_on_the_clean_surfaces": {"Cu(111)": {"cell": "0.88 nm², 64 atoms before the gas, 4×4 k-points and 510 eV", "whole_molecule": {"held_by": "4 bonds between its Hf and the face's Cu and 3 bonds between its Cl and the face's Cu", "shortest_distances_Å": {"its Hf to the face's Cu": 2.51, "its Cl to the face's Cu": 2.43}, "its_most_stretched_bond": "Hf–Cl, by 8%", "bader_charge_of_the_bound_molecule_e": -0.3, "binding_energy_eV": {"r²SCAN+rVV10": -1.24, "rev-vdW-DF2": -0.72, "optB88-vdW": -0.78, "spread": "0.52 eV (42%)"}, "vibrations": "calculated", "desorption": {"log10_prefactor_per_second_at_250_C": 16.5, "log10_rate_constant_per_second": {"r²SCAN+rVV10": [3.0, 5.6, 7.4], "rev-vdW-DF2": [9.2, 10.6, 11.6], "optB88-vdW": [8.5, 10.1, 11.1], "spread": [5.0, 4.2]}}}, "fastest_reaction_by_r²SCAN+rVV10_at_250_C": {"equation": "HfCl₄ → HfCl₃* + Cl*", "doubts": ["Some of these results are doubtful; see the notes after them."], "sort": "scission of its Hf–Cl bond", "lengths_at_its_top_Å": {"Hf–Cl, parting": 2.95}, "bader_charge_of_the_gas's_atoms_at_its_end_e": -0.21, "barrier_eV": {"r²SCAN+rVV10": 0.13, "rev-vdW-DF2": 0.08, "optB88-vdW": 0.08, "spread": "0.05 eV (38%)"}, "reaction_energy_eV": {"r²SCAN+rVV10": -1.19, "rev-vdW-DF2": -0.71, "optB88-vdW": -0.77, "spread": "0.48 eV (40%)"}, "vibrations": "calculated", "log10_prefactor_per_second_at_250_C": 12.8, "notes_on_the_results": {"doubts": ["By r²SCAN+rVV10 at 250 °C its product mostly falls back, so its rate rests on the assumed further step, and would be higher if that is quicker, as when its parts move apart on the metal or one of them desorbs."]}}}, "AlN": {"cell": "1.00 nm², 144 atoms before the gas, 1×1 k-points and 510 eV", "whole_molecule": {"held_by": "3 bonds between its Hf and the face's N and 9 hydrogen bonds between its Cl and the face's H", "shortest_distances_Å": {"its Hf to the face's N": 2.24, "its Cl to the face's H": 2.11}, "its_most_stretched_bond": "Hf–Cl, by 10%", "bader_charge_of_the_bound_molecule_e": -0.23, "binding_energy_eV": {"r²SCAN+rVV10": -1.7, "rev-vdW-DF2": -1.34, "optB88-vdW": -1.54, "HSE06-D3(BJ)": -1.99, "ωB97M-V": -1.92, "spread": "0.65 eV (38%)"}, "vibrations": "calculated"}, "fastest_reaction_by_r²SCAN+rVV10_at_250_C": {"equation": "N–H* + HfCl₄ → N–HfCl₃* + HCl", "sort": "exchange of its Cl with the face's N–H", "lengths_at_its_top_Å": {"N–H, parting": 1.54, "Hf–Cl, parting": 3.63, "Hf–N, forming": 2.3}, "barrier_eV": {"r²SCAN+rVV10": 1.03, "rev-vdW-DF2": 0.97, "optB88-vdW": 1.01, "HSE06-D3(BJ)": 1.06, "ωB97M-V": 1.21, "spread": "0.24 eV (23%)"}, "reaction_energy_with_the_by_product_in_the_gas_eV": {"r²SCAN+rVV10": -0.8, "rev-vdW-DF2": -0.55, "optB88-vdW": -0.7, "HSE06-D3(BJ)": -1.09, "ωB97M-V": -1.03, "spread": "0.54 eV (68%)"}, "desorption_barrier_of_the_by_product_eV": {"r²SCAN+rVV10": 0.44, "rev-vdW-DF2": 0.42, "optB88-vdW": 0.47, "HSE06-D3(BJ)": 0.46, "ωB97M-V": 0.4, "spread": "0.07 eV (16%)"}, "vibrations": "calculated", "log10_prefactor_per_second_at_250_C": 13.4}}}, "inhibitor_on_the_clean_surfaces": {"Cu(111)": {"cell": "0.88 nm², 64 atoms before the gas, 4×4 k-points and 540 eV", "whole_molecule": {"held_by": "no bond or hydrogen bond, going by distances", "shortest_distances_Å": {"its O to the face's Cu": 2.33}, "bader_charge_of_the_bound_molecule_e": -0.06, "binding_energy_eV": {"r²SCAN+rVV10": -0.81, "rev-vdW-DF2": -0.54, "optB88-vdW": -0.69, "spread": "0.27 eV (33%)"}, "vibrations": "calculated", "desorption": {"log10_prefactor_per_second_at_250_C": 16.5, "log10_rate_constant_per_second": {"r²SCAN+rVV10": [7.9, 9.5, 10.6], "rev-vdW-DF2": [11.1, 12.2, 12.8], "optB88-vdW": [9.3, 10.7, 11.6], "spread": [3.2, 2.7, 2.2]}}}, "fastest_reaction_by_r²SCAN+rVV10_at_250_C": {"equation": "Hacac → acac* + H*, by O–H scission", "doubts": ["Some of these results are doubtful; see the notes after them."], "sort": "scission of its O–H bond", "lengths_at_its_top_Å": {"O–H, parting": 1.39}, "bader_charge_of_the_gas's_atoms_at_its_end_e": -1.04, "barrier_eV": {"r²SCAN+rVV10": 1.0, "rev-vdW-DF2": 1.08, "optB88-vdW": 1.11, "spread": "0.11 eV (11%)"}, "reaction_energy_eV": {"r²SCAN+rVV10": -1.01, "rev-vdW-DF2": -0.4, "optB88-vdW": -0.54, "spread": "0.61 eV (60%)"}, "vibrations": "calculated", "log10_prefactor_per_second_at_250_C": 12.7, "notes_on_the_results": {"doubts": ["By r²SCAN+rVV10 at 250 °C its H could return within a second, so its rate holds only if that H is carried off.", "Its reaction energy is that of a lower form of the product, to which no way was calculated."]}}, "log10_rate_of_the_fastest_reaction_per_site_per_second": {"r²SCAN+rVV10": [0.5, 0.6, 0.8], "rev-vdW-DF2": [-3.7, -2.8, -2.1], "optB88-vdW": [-2.2, -1.6, -1.1], "spread": [4.2, 3.4, 2.9]}, "other_reactions": [{"equation": "Hacac → C₅H₇O₂* + H*, by C–H scission", "r²SCAN+rVV10": {"reaction_energy_eV": -0.78}}]}, "AlN": {"cell": "1.00 nm², 144 atoms before the gas, 1×1 k-points and 540 eV", "whole_molecule": {"held_by": "no bond or hydrogen bond, going by distances", "shortest_distances_Å": {"its H to the face's H": 2.29}, "bader_charge_of_the_bound_molecule_e": -0.01, "binding_energy_eV": {"r²SCAN+rVV10": -0.62, "rev-vdW-DF2": -0.52, "optB88-vdW": -0.71, "HSE06-D3(BJ)": -0.58, "ωB97M-V": -0.68, "spread": "0.19 eV (31%)"}, "vibrations": "calculated", "desorption": {"log10_prefactor_per_second_at_250_C": 16.8, "log10_rate_constant_per_second": {"r²SCAN+rVV10": [10.7, 11.9, 12.6], "rev-vdW-DF2": [11.8, 12.8, "at once"], "optB88-vdW": [9.6, 11.0, 11.9], "HSE06-D3(BJ)": [11.2, 12.3, 13.0], "ωB97M-V": [9.9, 11.3, 12.1], "spread": [2.2, 1.8, null]}}}, "fastest_reaction_by_r²SCAN+rVV10_at_250_C": {"equation": "Hacac → C₅H₇O₂* + H*", "doubts": ["Some of these results are doubtful; see the notes after them."], "sort": "a reaction in which its O–H bond parts", "lengths_at_its_top_Å": {"O–H, parting": 0.98, "H–N, forming": 2.0}, "bader_charge_of_the_gas's_atoms_at_its_end_e": -0.34, "barrier_eV": {"r²SCAN+rVV10": 0.6, "rev-vdW-DF2": 0.61, "optB88-vdW": 0.58, "HSE06-D3(BJ)": 0.57, "ωB97M-V": 0.55, "spread": "0.06 eV (10%)"}, "reaction_energy_eV": {"r²SCAN+rVV10": -0.59, "rev-vdW-DF2": -0.48, "optB88-vdW": -0.66, "HSE06-D3(BJ)": -0.57, "ωB97M-V": -0.56, "spread": "0.18 eV (31%)"}, "vibrations": "calculated and estimated", "log10_prefactor_per_second_at_250_C": 12.9, "notes_on_the_results": {"doubts": ["A constrained structure stands in for its transition state, so its rate is rough. By r²SCAN+rVV10 at 250 °C its product mostly falls back, so its rate rests on the assumed further step, and would be higher if that is quicker."]}}, "log10_rate_of_the_fastest_reaction_per_site_per_second": {"r²SCAN+rVV10": [-5.9, -7.1, -7.8], "rev-vdW-DF2": [-7.3, -8.2, -8.8], "optB88-vdW": [-5.1, -6.4, -7.3], "HSE06-D3(BJ)": [-7.3, -8.0], "ωB97M-V": [-6.3, -7.4, -8.1]}, "other_reactions": [{"equation": "NH₂* + Hacac → acac* + NH₃", "doubts": ["Some of these results are doubtful; see the notes after them."], "r²SCAN+rVV10": {"reaction_energy_with_the_by_product_in_the_gas_eV": 0.7}, "notes_on_the_results": {"doubts": ["Its top is a constrained structure, and no saddle."]}}]}}, "inhibitor_layers": {"Cu(111)": {"form": "a layer of C₅H₇O₂ from Hacac, held by O–Cu bonds (Hacac → C₅H₇O₂* + ½ H₂)", "molecules_in_the_cell": 4, "molecules_per_nm2": 2.7, "height_Å": 4.5, "bonds_to_the_face": {"O–Cu": {"mean_Å": 2.13}}, "share_of_the_face_hidden_from_above": 0.86, "widest_opening_from_above_Å": 1.4, "widest_opening_with_one_missing_Å": 4.9, "energy_of_adding_the_first_eV": {"r²SCAN+rVV10": -0.77, "rev-vdW-DF2": -0.24, "optB88-vdW": -0.4, "spread": "0.53 eV (69%)"}, "loss_by_H₂O": {"equation": "C₅H₇O₂* + H₂O → Hacac + OH*", "doubts": ["An estimate of a top's vibrations is raised by 0.13 eV at 500 K, which is the median excess of the calculated ones in like losses.", "Some of these results are doubtful; see the notes after them."], "top_eV": {"r²SCAN+rVV10": -0.08, "rev-vdW-DF2": -0.04, "optB88-vdW": -0.05, "spread": "0.04 eV"}, "reaction_energy_with_the_by_product_in_the_gas_eV": {"r²SCAN+rVV10": 0.63, "rev-vdW-DF2": 0.44, "optB88-vdW": 0.67, "spread": "0.23 eV (37%)"}, "vibrations": "calculated and estimated", "log10_rate_per_molecule_per_second": {"r²SCAN+rVV10": [-0.1, 1.2, 2.0], "rev-vdW-DF2": [1.9, 2.4, 2.6], "optB88-vdW": [-0.7, 0.8, 1.7], "spread": [2.6, 1.6, 0.9]}, "notes_on_the_results": {"doubts": ["A constrained structure stands in for its transition state, so its rate is rough.", "This is of H₂O's binding. The face has rearranged under the bound molecule, in that 2 of its Cu–O bonds parted. The binding includes that, and no barrier to it was searched for."]}}}, "AlN": {"no_layer": "No layer was built, since by r²SCAN+rVV10 the whole molecule leaves within a second even at 100 °C, and no reaction that was found would leave a lasting product within an hour at 1 kPa and up to 400 °C."}}, "precursor_on_a_full_layer": {"Cu(111)": {"cell": "1.48 nm², with 164 atoms in the slab and its layer, 2×2 k-points and a cutoff of 540 eV", "doubts": ["Some of these results are doubtful; see the notes after them."], "not_searched": ["No further reaction was searched, since in the learned potential the precursor reacts freely with the face itself."], "whole_molecule": {"held_by": "bonding of its Hf to an inhibitor's O, bonding of its Cl to the face's Cu and bonding of its Hf to the face's Cu", "shortest_distances_Å": {"its Cl to the face's Cu": 2.37, "its Hf to an inhibitor's O": 2.07}, "height_of_its_Hf_above_the_undisturbed_layer's_highest_heavy_atom_Å": -0.9, "bader_charge_of_the_bound_molecule_e": -0.14, "binding_energy_eV": {"r²SCAN+rVV10": -2.15, "rev-vdW-DF2": -1.73, "optB88-vdW": -1.86, "spread": "0.42 eV (20%)"}, "vibrations": "estimated", "desorption": {"log10_prefactor_per_second_at_250_C": 16.8, "log10_rate_constant_per_second": {"r²SCAN+rVV10": [-8.1, -3.3, -0.1], "rev-vdW-DF2": [-3.1, 0.7, 3.3], "optB88-vdW": [-4.5, -0.4, 2.3], "spread": [5.0, 4.0, 3.4]}}}, "fastest_reaction_by_r²SCAN+rVV10_at_250_C": {"equation": "HfCl₄ → HfCl₃* + Cl*", "doubts": ["Some of these results are doubtful; see the notes after them."], "sort": "scission of its Hf–Cl bond", "lengths_at_its_top_Å": {"Hf–Cl, parting": 3.21}, "barrier_eV": {"r²SCAN+rVV10": 0.17, "rev-vdW-DF2": 0.21, "optB88-vdW": 0.23, "spread": "0.06 eV (35%)"}, "top_eV": {"r²SCAN+rVV10": -1.98, "rev-vdW-DF2": -1.52, "optB88-vdW": -1.63, "spread": "0.46 eV (23%)"}, "vibrations": "from the clean face and estimated", "log10_prefactor_per_second_at_250_C": 13.1, "notes_on_the_results": {"doubts": ["The search moved inhibitors by up to 4.4 Å across the face, and the energies include that. No barrier to those moves was calculated, so the layer may block more than this shows."]}}, "log10_rate_of_the_fastest_reaction_per_site_per_second": {"r²SCAN+rVV10": [4.2, 4.1, 4.1], "rev-vdW-DF2": [4.2, 4.1, 4.0], "optB88-vdW": [4.2, 4.1, 4.0], "spread": [0.0, 0.0, 0.1]}, "notes_on_the_results": {"doubts": ["The search moved inhibitors by up to 4.3 Å across the face, and the energies include that. No barrier to those moves was calculated, so the layer may block more than this shows."]}}}, "precursor_on_a_layer_with_one_molecule_missing": {"Cu(111)": {"cell": "1.48 nm², with 150 atoms in the slab and its layer, 2×2 k-points and a cutoff of 540 eV", "doubts": ["Some of these results are doubtful; see the notes after them."], "not_searched": ["No further reaction was searched, since in the learned potential the precursor reacts freely with the face itself."], "whole_molecule": {"held_by": "bonding of its Hf to an inhibitor's O, bonding of its Cl to the face's Cu and bonding of its Hf to the face's Cu", "shortest_distances_Å": {"its Cl to the face's Cu": 2.37, "its Hf to an inhibitor's O": 2.08}, "height_of_its_Hf_above_the_undisturbed_layer's_highest_heavy_atom_Å": -0.8, "bader_charge_of_the_bound_molecule_e": -0.12, "binding_energy_eV": {"r²SCAN+rVV10": -2.3, "rev-vdW-DF2": -1.89, "optB88-vdW": -2.0, "spread": "0.41 eV (18%)"}, "vibrations": "estimated", "desorption": {"log10_prefactor_per_second_at_250_C": 16.8, "log10_rate_constant_per_second": {"r²SCAN+rVV10": [-9.8, -4.7, -1.3], "rev-vdW-DF2": [-5.0, -0.8, 2.0], "optB88-vdW": [-1.8, 1.2]}}}, "fastest_reaction_by_r²SCAN+rVV10_at_250_C": {"equation": "HfCl₄ → HfCl₃* + Cl*", "doubts": ["Some of these results are doubtful; see the notes after them."], "sort": "scission of its Hf–Cl bond", "lengths_at_its_top_Å": {"Hf–Cl, parting": 3.02}, "barrier_eV": {"r²SCAN+rVV10": 0.96, "rev-vdW-DF2": 1.06, "optB88-vdW": 1.0, "spread": "0.10 eV (10%)"}, "top_eV": {"r²SCAN+rVV10": -1.34, "rev-vdW-DF2": -0.83, "optB88-vdW": -1.0, "spread": "0.51 eV (38%)"}, "reaction_energy_eV": {"r²SCAN+rVV10": -1.47, "rev-vdW-DF2": -0.92, "optB88-vdW": -1.07, "spread": "0.55 eV (37%)"}, "vibrations": "from the clean face and estimated", "log10_prefactor_per_second_at_250_C": 13.1, "notes_on_the_results": {"doubts": ["By r²SCAN+rVV10 at 250 °C its product mostly falls back, so its rate rests on the assumed further step, and would be higher if that is quicker, as when its parts move apart on the metal or one of them desorbs."]}}, "log10_rate_of_the_fastest_reaction_per_site_per_second": {"r²SCAN+rVV10": [-9.5, -7.5], "rev-vdW-DF2": [-11.2, -8.9, -7.4], "optB88-vdW": [-10.8, -8.5, -7.0]}, "notes_on_the_results": {"doubts": ["The search moved inhibitors by up to 4.4 Å across the face, and the energies include that. No barrier to those moves was calculated, so the layer may block more than this shows."]}}}, "comparison": {"about": "These are calculated steps on ideal slabs, and no forecast of whether or where a film grows, even where the methods agree. A rule that we built on such steps called 22 of 50 published cases of selective deposition rightly (44%), where always saying “no selectivity” gets 25. What follows comes from the same states as the rates above. The precursor's uptake is how often an empty site gains it for at least a second. Where the bound molecule stays that long, every collision is assumed to count, less any that a calculated saddle before that state turns back. Otherwise it's the collisions times the chance of its likeliest reaction that leaves its central atom there. It has a range where a product can fall back or carry that atom off, or where the whole molecule, if it ignored its neighbours, would fill most sites but leaves within a second, as the further step that uses that state up takes a second or no time. Where r²SCAN+rVV10 has a by-product leave within that second, its calculated exit is the further step, and gives no range. By our own criterion the inhibitor stays where a lone molecule takes the layer's form within 100 s at 100 Pa, and then can't return to the gas within a second. A form that loses an H to a metal, or an acidic one to a bare metallic nitride's N or a metal's adsorbed O (whose hop to the metal is assumed), stays instead unless it's over 0.2 eV uphill in free energy, with that H adsorbed or gone as H₂ at 0.1 Pa, and always where we lack the H's energy. The layer is then taken to be complete, unless heat removes one of its molecules, or takes one over the top of a scission on a metal (other than a β hydrogen's), within a second, which may only thin it, and the precursor then has no rate. Nor has it where a form that wouldn't last crosses such a top, or loses one of two fragments other than H, sooner than it returns to the gas. Otherwise, where no form stays the surface is taken to be clean, though a few molecules may still break there, and where only another form does, whose layer wasn't calculated, the precursor has no rate. A layer is full by our own cut-off on what a further molecule gains, and a missing molecule's site is as it was before the inhibitor came. Further bonds, cross-links and reactions of a molecule's leftover ligands are left out, and only a few sorts of loss were searched. A form that has given off a by-product is assumed not to return, though on a hydroxylated oxide it might, by taking a neighbouring OH's proton.", "the_inhibitor's_fate": {"Cu(111)": {"note": "These leave out its decomposition, which has no calculated rate.", "r²SCAN+rVV10": ["stays unless it decomposes", "stays unless it decomposes", "stays unless it decomposes"], "rev-vdW-DF2": ["doesn't stay", "doesn't stay", "doesn't stay"], "optB88-vdW": ["reacts too slowly to stay", "stays only if its by-product can't return", "doesn't stay"]}, "AlN": {"r²SCAN+rVV10": ["reacts too slowly to stay", "reacts too slowly to stay", "reacts too slowly to stay"], "rev-vdW-DF2": ["reacts too slowly to stay", "reacts too slowly to stay", "reacts too slowly to stay"], "optB88-vdW": ["reacts too slowly to stay", "reacts too slowly to stay", "reacts too slowly to stay"], "HSE06-D3(BJ)": ["reacts too slowly to stay", "reacts too slowly to stay", "reacts too slowly to stay"], "ωB97M-V": ["reacts too slowly to stay", "reacts too slowly to stay", "reacts too slowly to stay"]}}, "log10_of_the_precursor's_uptake_on_Cu(111)_over_that_on_AlN": {"without the inhibitor": {"r²SCAN+rVV10": ["-3.0 to 0.0", "-5.5 to 0.0", "-7.0 to 0.2"], "rev-vdW-DF2": ["-8.0 to 0.8", "-8.6 to 1.6", "-8.9 to 2.1"], "optB88-vdW": ["-8.0 to 0.0", "-9.3 to 0.3", "-9.6 to 0.9"], "spread": [5.0, 2.6]}}, "at_250_C": {"the inhibitor": "By r²SCAN+rVV10, on Cu(111) the inhibitor stays unless it decomposes, and on AlN it reacts too slowly to stay. On Cu(111) the layer's form lasts only if the H that it loses is carried off. On Cu(111) H₂O removes a better-held molecule of the layer in very roughly 10^-1 s (C₅H₇O₂* + H₂O → Hacac + OH*, +0.6 eV). What that leaves can differ from the calculated gap. On Cu(111) no rate is given for the layer's loss by heat. By rev-vdW-DF2, on Cu(111) it doesn't stay.", "without the inhibitor": "By r²SCAN+rVV10, on Cu(111) the precursor is taken up by reacting (HfCl₄ → HfCl₃* + Cl*), at about 10^-1 s⁻¹, or at about 10^4 s⁻¹ if that product, which can fall back, is used up at once. On AlN the precursor is taken up by reacting (N–H* + HfCl₄ → N–HfCl₃* + HCl), at about 10^4 s⁻¹. Its calculated uptake is left undecided between the two by all 3 methods."}}}